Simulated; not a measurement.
{"material": "amorphous SiO₂/largely crystalline HfO₂ with an oxide layer of 75% Mg and 25% B", "family": "dipole layers between amorphous silica and largely crystalline hafnia", "design": {"dopant": "Mg", "codopant": "B", "share": 25}, "added_cations_1e14_per_cm2": {"B": 1.81, "Mg": 5.44}, "method": "Learned potentials made this structure. NEP89 quenched the two films, and PET-MAD relaxed them, and then, with every mass set to 25 u, melted the middle of the stack at 5000 K, held it at 3200 K for 4.5 ps, cooled it to 1400 K in 9 ps and then to 100 K, and relaxed it. r²SCAN at 500 eV (PAW, Γ point, dipole correction) then relaxed it for up to 12 steps, towards 0.12 eV/Å. Atoms tagged 0 stayed where the potentials put them, and those tagged 2 moved as one body. The undoped stacks' and crystalline oxides' values were calculated beforehand in the DFT code, with the same PAW files. A threshold shift is the vacuum step of a blank, which is the same stack with a layer of HfO₂, less this stack's.", "check_against_measurements": "This method missed its check: for six elements, differences between mean shifts were 0.32 V off, where 0.25 was allowed and predicting no change gives 0.44. That supports a large change's direction, and not its size. The other quantities are unchecked.", "limits": "There is no silicon channel, gate metal or fixed charge, and the layer was put at the interface by hand. The potentials have no explicit long-range electrostatics. PET-MAD's energies favour large dipoles more than r²SCAN's do, so it probably exaggerates differences between layers. The slab's free faces can set its gap. The melt's height is fixed by an assumed volume for each oxide, which the added thickness mostly repeats.", "note": "This is one small glass. Its step scatters from glass to glass by 0.6 to 1.2 V, depending on the layer, so only the mean of many is a prediction. A state's shares are as the DFT code divides it among the atoms, and another division would give other shares.", "zero_of_the_shifts": "The blank only adds HfO₂ to HfO₂, which should shift nothing, yet its vacuum step lies 0.26 ± 0.05 V from that of the stack with no layer, for an unknown cause. So the zero of these shifts is unsure by about that much, and those from the blank were mostly more negative than the measured ones. This layer's mean shift is negative from the blank and positive from the stack with no layer, so the calculation doesn't show which way it moves a threshold.", "threshold_shift_of_all_cells_V": {"mean": -0.248, "standard_error": 0.075, "cells": 127, "mean_from_the_stack_with_no_layer": 0.017}, "r2SCAN": {"vacuum_step_hafnia_less_silica_eV": -1.726, "slab_gap_eV": 3.903, "highest_filled_state_shares": {"Si": 0.03, "O": 0.95, "Hf": 0.0, "Mg": 0.02, "B": 0.0}, "lowest_empty_state_shares": {"Si": 0.0, "O": 0.47, "Hf": 0.53, "Mg": 0.0, "B": 0.0}, "threshold_shift_V": 0.032, "largest_force_left_eV_per_angstrom": 0.097, "dopants": {"B": {"effective_coordination_number": 2.91, "oxygen_bond_angstrom": 1.378, "share_of_its_oxygens_on_Si": 0.67, "share_of_its_oxygens_on_Hf": 0.17}, "Mg": {"effective_coordination_number": 3.85, "oxygen_bond_angstrom": 1.991, "share_of_its_oxygens_on_Si": 0.71, "share_of_its_oxygens_on_Hf": 0.41}}, "Si_O_Si_bridges": 39, "oxygens_on_one_Si": 18, "O_O_bonds": 0}, "structure_from_the_learned_potentials": {"cell_angstrom": [10.5, 10.5, 28.0], "elements": "Si O O O O O Si O O O O O Si Si O Si O O O Si O O O Si O Si Si Si O O Si Si O Si Si Si O O O Si Si O Si O O Si O O O O O Si O Si O O O O Si O Si O Si O O O O O O O O O O O O O O O Hf Hf O O O O O Hf Hf Hf Hf O O O O O O O Hf O Hf Hf O Hf O Hf Hf O O O O O Hf O O O O O O Hf O O O Hf O O Hf Hf O Hf O O Hf O Hf Hf O Hf O O O O O O Hf Hf Mg O O Mg O O Mg B O O Mg O B O Mg O Mg", "tags": "11011111001111111000010010000111011000100000100000101010101000101110011111122212122121211121221121222221222111211212211212111112221221221112221111111111111111111", "positions_angstrom": [[0.133, 2.449, 11.513], [1.24, 8.607, 11.584], [5.498, 1.942, 7.662], [3.39, 5.207, 14.998], [0.271, 1.218, 12.576], [2.459, 10.11, 9.77], [3.564, 6.26, 9.391], [2.353, 7.226, 17.486], [8.62, 5.064, 6.563], [3.021, 6.167, 7.869], [3.098, 0.474, 11.894], [6.335, 4.602, 11.183], [6.745, 8.831, 10.827], [2.402, 4.595, 11.742], [1.606, 5.68, 12.624], [9.023, 4.3, 13.286], [5.161, 6.095, 9.333], [2.45, 4.68, 5.66], [6.457, 4.384, 7.891], [3.416, 8.642, 6.124], [3.221, 0.674, 7.302], [7.84, 5.883, 9.272], [1.993, 8.897, 6.919], [6.089, 3.212, 6.84], [1.101, 4.001, 16.475], [8.752, 9.887, 7.185], [2.376, 6.126, 6.354], [6.188, 8.374, 7.674], [5.011, 3.895, 5.837], [3.844, 1.571, 9.833], [1.928, 8.585, 10.185], [5.85, 0.444, 12.873], [9.232, 0.253, 5.885], [6.495, 5.851, 10.238], [10.282, 0.356, 13.857], [0.744, 7.982, 7.446], [3.233, 3.182, 7.655], [9.786, 8.64, 7.357], [0.982, 7.891, 9.039], [7.53, 5.58, 7.678], [8.826, 3.444, 6.464], [0.48, 1.343, 7.502], [0.002, 1.269, 5.943], [3.533, 9.895, 5.093], [3.301, 7.688, 10.087], [3.462, 3.5, 6.056], [7.404, 2.807, 5.992], [4.726, 8.61, 7.057], [8.807, 0.345, 8.504], [3.287, 2.171, 5.149], [2.885, 5.083, 10.261], [3.953, 1.818, 8.204], [7.485, 8.471, 13.624], [2.821, 0.724, 5.696], [3.708, 4.058, 12.504], [9.991, 2.781, 5.536], [5.242, 1.926, 12.806], [9.069, 2.975, 8.006], [4.758, 5.988, 15.203], [6.768, 6.92, 7.256], [9.789, 1.638, 8.563], [0.836, 6.633, 6.516], [7.843, 1.811, 14.439], [7.237, 9.408, 7.011], [5.825, 9.994, 11.527], [10.306, 1.835, 10.058], [1.508, 3.262, 11.431], [3.229, 7.18, 5.442], [1.272, 0.677, 5.182], [9.467, 3.446, 11.973], [8.554, 5.764, 13.007], [6.363, 8.793, 9.253], [2.91, 1.904, 14.669], [8.729, 3.778, 16.954], [8.783, 8.797, 19.179], [10.061, 5.277, 22.858], [2.004, 5.282, 22.897], [7.572, 3.534, 21.089], [1.927, 2.229, 16.421], [0.856, 0.027, 22.478], [2.441, 8.571, 14.209], [10.098, 3.526, 20.9], [2.005, 8.776, 22.897], [10.253, 9.183, 16.929], [4.806, 5.288, 22.839], [10.298, 10.386, 18.735], [3.436, 8.781, 21.362], [9.962, 5.161, 16.342], [4.489, 3.496, 18.724], [10.161, 6.436, 18.024], [4.807, 1.788, 22.84], [1.132, 8.907, 19.268], [10.098, 7.028, 20.901], [4.847, 7.033, 20.88], [0.584, 6.825, 15.238], [5.666, 5.311, 18.392], [8.689, 5.284, 21.385], [3.787, 8.637, 19.25], [8.689, 1.784, 21.385], [0.856, 7.029, 22.479], [7.574, 7.036, 21.089], [6.097, 0.036, 22.472], [4.806, 8.786, 22.836], [1.552, 8.526, 16.005], [0.858, 3.528, 22.479], [2.318, 0.028, 21.079], [4.846, 3.532, 20.884], [2.923, 9.933, 16.609], [10.203, 4.365, 14.417], [3.176, 5.374, 19.213], [6.099, 3.535, 22.472], [1.298, 1.033, 17.987], [8.661, 1.038, 18.631], [7.246, 5.286, 22.902], [3.579, 2.985, 17.054], [2.321, 3.532, 21.082], [10.061, 8.785, 22.857], [1.179, 7.011, 19.122], [9.337, 1.279, 14.806], [2.008, 1.778, 22.897], [8.005, 6.28, 16.577], [6.099, 7.036, 22.469], [6.255, 2.819, 18.074], [5.252, 0.186, 17.964], [4.281, 6.879, 18.383], [8.624, 8.079, 17.359], [9.649, 9.43, 13.399], [3.438, 1.781, 21.365], [7.249, 1.788, 22.907], [7.57, 0.038, 21.09], [6.922, 4.51, 16.973], [7.246, 8.787, 22.903], [3.437, 5.283, 21.364], [3.409, 10.459, 18.458], [2.318, 7.031, 21.078], [8.688, 8.787, 21.383], [7.276, 9.353, 16.64], [1.058, 0.07, 14.818], [6.876, 1.695, 15.712], [4.845, 0.034, 20.884], [10.066, 1.778, 22.853], [10.097, 0.025, 20.898], [2.975, 0.023, 13.815], [6.99, 0.857, 17.5], [1.055, 7.52, 13.082], [4.885, 7.04, 16.491], [5.729, 4.62, 15.385], [6.06, 8.649, 15.028], [6.512, 7.23, 11.209], [3.546, 1.819, 19.337], [5.049, 3.223, 11.399], [3.107, 0.513, 10.537], [8.242, 9.128, 11.447], [5.0, 10.122, 14.043], [1.563, 5.169, 14.523], [7.404, 0.712, 13.304], [8.419, 9.041, 12.836], [5.378, 6.946, 14.089], [4.27, 3.338, 14.25], [7.846, 3.344, 13.958], [6.93, 6.642, 13.036]]}, "structure_after_r2SCAN": {"cell_angstrom": [10.5, 10.5, 28.0], "elements": "Si O O O O O Si O O O O O Si Si O Si O O O Si O O O Si O Si Si Si O O Si Si O Si Si Si O O O Si Si O Si O O Si O O O O O Si O Si O O O O Si O Si O Si O O O O O O O O O O O O O O O Hf Hf O O O O O Hf Hf Hf Hf O O O O O O O Hf O Hf Hf O Hf O Hf Hf O O O O O Hf O O O O O O Hf O O O Hf O O Hf Hf O Hf O O Hf O Hf Hf O Hf O O O O O O Hf Hf Mg O O Mg O O Mg B O O Mg O B O Mg O Mg", "tags": "11011111001111111000010010000111011000100000100000101010101000101110011111122212122121211121221121222221222111211212211212111112221221221112221111111111111111111", "positions_angstrom": [[0.13, 2.292, 11.503], [1.322, 8.617, 11.628], [5.498, 1.942, 7.662], [3.287, 4.954, 14.955], [0.177, 1.051, 12.562], [2.515, 10.027, 9.709], [3.529, 6.159, 9.398], [2.271, 6.723, 17.359], [8.62, 5.064, 6.563], [3.021, 6.167, 7.869], [3.132, 0.382, 11.831], [6.372, 4.482, 11.168], [6.702, 8.696, 10.825], [2.395, 4.438, 11.682], [1.565, 5.508, 12.548], [8.971, 4.106, 13.158], [5.117, 5.953, 9.357], [2.45, 4.68, 5.66], [6.457, 4.384, 7.891], [3.416, 8.642, 6.124], [3.221, 0.674, 7.302], [7.829, 5.854, 9.273], [1.993, 8.897, 6.919], [6.089, 3.212, 6.84], [1.006, 3.53, 16.343], [8.752, 9.887, 7.185], [2.376, 6.126, 6.354], [6.188, 8.374, 7.674], [5.011, 3.895, 5.837], [3.861, 1.528, 9.822], [1.954, 8.538, 10.184], [5.739, 0.269, 12.856], [9.232, 0.253, 5.885], [6.477, 5.737, 10.218], [10.192, 0.178, 13.841], [0.744, 7.982, 7.446], [3.233, 3.182, 7.655], [9.786, 8.64, 7.357], [0.972, 7.88, 9.05], [7.53, 5.58, 7.678], [8.826, 3.444, 6.464], [0.48, 1.343, 7.502], [0.002, 1.269, 5.943], [3.533, 9.895, 5.093], [3.276, 7.571, 10.132], [3.462, 3.5, 6.056], [7.404, 2.807, 5.992], [4.726, 8.61, 7.057], [8.807, 0.345, 8.504], [3.287, 2.171, 5.149], [2.795, 4.956, 10.19], [3.953, 1.818, 8.204], [7.427, 8.226, 13.571], [2.821, 0.724, 5.696], [3.729, 3.938, 12.419], [9.991, 2.781, 5.536], [5.234, 1.784, 12.79], [9.069, 2.975, 8.006], [4.692, 5.687, 15.097], [6.768, 6.92, 7.256], [9.789, 1.638, 8.563], [0.836, 6.633, 6.516], [7.76, 1.639, 14.382], [7.237, 9.408, 7.011], [5.761, 9.842, 11.507], [10.383, 1.72, 10.029], [1.521, 3.071, 11.493], [3.229, 7.18, 5.442], [1.272, 0.677, 5.182], [9.422, 3.286, 11.836], [8.546, 5.591, 12.916], [6.343, 8.722, 9.255], [2.85, 1.568, 14.512], [8.678, 3.325, 16.919], [8.61, 8.259, 18.98], [9.919, 4.715, 22.686], [1.862, 4.721, 22.725], [7.43, 2.973, 20.917], [1.806, 1.741, 16.264], [0.714, -0.534, 22.306], [2.288, 8.282, 14.159], [9.957, 2.965, 20.729], [1.864, 8.215, 22.725], [10.144, 8.772, 16.78], [4.664, 4.727, 22.667], [10.195, 9.909, 18.577], [3.295, 8.22, 21.191], [9.873, 4.693, 16.254], [4.366, 3.003, 18.565], [10.057, 6.003, 17.863], [4.666, 1.226, 22.669], [0.988, 8.387, 19.102], [9.956, 6.467, 20.729], [4.705, 6.472, 20.709], [0.471, 6.488, 15.166], [5.552, 4.782, 18.155], [8.547, 4.723, 21.213], [3.669, 8.117, 19.097], [8.547, 1.223, 21.213], [0.715, 6.468, 22.308], [7.432, 6.475, 20.918], [5.955, -0.525, 22.301], [4.664, 8.224, 22.665], [1.468, 8.096, 15.963], [0.716, 2.967, 22.308], [2.176, -0.533, 20.907], [4.704, 2.97, 20.712], [2.856, 9.541, 16.496], [10.144, 4.062, 14.286], [3.087, 4.819, 19.053], [5.957, 2.974, 22.3], [1.142, 0.571, 17.852], [8.538, 0.574, 18.587], [7.104, 4.725, 22.73], [3.489, 2.48, 16.896], [2.179, 2.97, 20.91], [9.92, 8.223, 22.685], [1.072, 6.504, 18.969], [9.232, 1.083, 14.792], [1.866, 1.216, 22.725], [7.894, 5.786, 16.41], [5.957, 6.475, 22.298], [6.166, 2.328, 18.021], [5.257, -0.307, 17.834], [4.189, 6.358, 18.251], [8.514, 7.622, 17.141], [9.575, 9.246, 13.392], [3.296, 1.22, 21.193], [7.107, 1.226, 22.735], [7.429, -0.524, 20.919], [6.823, 3.927, 16.761], [7.104, 8.226, 22.731], [3.295, 4.722, 21.193], [3.419, 9.972, 18.323], [2.176, 6.47, 20.906], [8.547, 8.226, 21.212], [7.253, 9.029, 16.445], [0.974, -0.09, 14.795], [6.808, 1.659, 15.688], [4.703, -0.527, 20.712], [9.924, 1.217, 22.682], [9.955, -0.537, 20.726], [2.828, -0.286, 13.672], [6.944, 0.472, 17.369], [0.973, 7.318, 12.968], [4.844, 6.701, 16.415], [5.632, 4.3, 15.186], [5.954, 8.392, 14.915], [6.463, 7.104, 11.194], [3.427, 1.305, 19.175], [5.095, 3.081, 11.375], [3.139, 0.442, 10.485], [8.195, 8.997, 11.437], [4.867, 9.902, 13.97], [1.479, 4.907, 14.426], [7.288, 0.469, 13.349], [8.353, 8.847, 12.82], [5.29, 6.683, 13.998], [4.172, 3.053, 14.156], [7.788, 3.141, 13.819], [6.872, 6.387, 12.981]]}, "run_times": ["melt and quench of 2 cells with the learned potential PET-MAD, 64 runs (161 atoms): 2,740 to 5,607 s each on 4 vCPUs (AMD EPYC, Intel Xeon).", "r²SCAN relaxation, 128 runs (161 atoms): 110 to 922 s each on 16 vCPUs (AMD EPYC, Intel Xeon).", "HSE06 single point, 4 runs (161 atoms): 529 to 701 s each on 16 vCPUs (AMD EPYC, Intel Xeon)."]}